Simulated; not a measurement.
{"formula": "Li2ZnGeO4", "space_group": "Pc", "property": "spin–orbit splittings at the band edges", "method": {"name": "r²SCAN with spin–orbit coupling", "program": "dft", "known_error": "In our tests on 11 semiconductors with no atom heavier than tellurium, r²SCAN's split-off energies were typically 5% under the measured ones (in Carrier and Wei, arXiv:cond-mat/0403409), while its gaps are usually too narrow, and its spin splittings have had only one test against measurement (Sakano et al., arXiv:1205.3005)."}, "notes": ["The bands, and so the gap, were made self-consistent with spin–orbit coupling, with no atom moved.", "The remaining notes are on the crystal's structure and ground state.", "The gap in r²SCAN is typically 20 to 30% too narrow, by our tests."], "structure": {"cell": {"a": 5.028, "b": 5.421, "c": 8.069, "beta": 128.33}, "sites": [["Li", "2a", 0, 0.164, 0], ["Li", "2a", 0.2512, 0.3282, 0.7515], ["Zn", "2a", 0.7462, 0.3343, 0.2477], ["Ge", "2a", 0.4946, 0.1682, 0.5003], ["O", "2a", 0.1436, 0.1751, 0.4997], ["O", "2a", 0.3778, 0.3221, 0.2711], ["O", "2a", 0.6083, 0.1386, 0.0005], ["O", "2a", 0.8375, 0.3211, 0.7289]], "relaxed_in": "r²SCAN", "starting_structure": "a calculated one from the Materials Project"}, "values": {"r²SCAN_gap_without_the_coupling_eV": 3.85, "r²SCAN_gap_with_the_coupling_eV": 3.85, "valence_top_at": "Γ", "conduction_bottom_at": "Γ", "valence_spin_splitting_meV": 0, "valence_spin_splitting_coefficient_α_eV_Å": "under 0.05", "conduction_spin_splitting_meV": 0, "conduction_spin_splitting_coefficient_α_eV_Å": "under 0.05"}, "ground_state": {"method": "r²SCAN", "program": "dft", "energy_above_hull_meV_per_atom": 0, "magnetic_order": "none"}, "notes_on_the_results": {"notes": ["Without the coupling, neither edge is a threefold level that lies clear of the other bands, so no split-off energy is given.", "Spins at the valence edge: the band's two branches lie within 1 meV of each other. Near Γ they have no splitting that is linear in k, or one with a coefficient under 0.05 eV Å. The fit gives about 0.012, which is too small to be resolved here.", "Spins at the conduction edge: the band's two branches lie within 1 meV of each other. Near Γ they have no splitting that is linear in k, or one with a coefficient under 0.05 eV Å."]}, "run_times": {"this_property": ["r²SCAN+SOC single point with band energies (16 atoms, 54 k-points, with a search for the band edges over many further k-points): 39 s on 16 vCPUs (AMD EPYC)."]}}